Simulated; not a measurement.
{"step": "RhO(cod)* → Rh(cod)* + O*", "abbreviations": {"cod": "1,5-cyclooctadiene, C8H12"}, "face": "Rh(111)", "about": "Part of a network of reactions for the thermal atomic layer deposition of Rh on itself. The slab was cut from the crystal at rev-vdW-DF2's lattice (a = 3.811 Å), and is 6.6 Å thick, with its lowest 50% of atoms held. In rev-vdW-DF2's tests of this slab with Cl, CO and an adatom, a finer k-mesh than the energies' moved an energy of adsorption by up to 0.01 eV (0.6%), a wider cell (where the site was the same) by 0.04 eV (2.1%), and more held layers by 0.06 eV (3.0%), where the percentages are of those energies' mean size. The clean slab has no moment in rev-vdW-DF2, but r²SCAN+rVV10 has a magnetic state that is 3 meV an atom lower, which isn't used.", "method": "Plane-wave PAW DFT in our DFT code. rev-vdW-DF2 made the structures and vibrations, from starts that learned potentials proposed, and r²SCAN+rVV10, optB88-vdW and RPBE are single points on those structures. optB88-vdW is close kin to rev-vdW-DF2, so their agreement shows little, and RPBE has no dispersion, so it binds large fragments too weakly. A star marks what is adsorbed. Each fragment is alone in its cell on a clean face, where a film that grows is crowded and rough. Energies are electronic, with no zero-point energy unless they say so. The slab is Rh100, with its lowest 50 atoms held, in a cell of 1.57 nm² by 25 Å, with a dipole correction. Its k-mesh is 2×2 shifted for structures and 3×3 for energies, which are extrapolated from a Gaussian smearing of 0.2 eV. Each energy had a search for lower electronic states. rev-vdW-DF2's also tested for a magnet, and the other methods have spin only where it found one. Wavenumbers are with the slab held still, so by the reduced mass the stretch of a bond to one of its atoms is too low, by up to about half where that atom is much the lighter. Reactants and products are each at their lowest found, and apart, from runs that aren't among those timed here. Atoms count as bonded within 1.22 times the sum of their covalent radii plus 0.1 Å, and hollows of different stacking aren't told apart.", "search": "The learned potential PET-MAD began 18 scans and 40 guesses with the bonds half made, and refined the lowest, which it also tried at 24 other places. Another learned potential climbed from 32 copies of the lowest tops. DFT tried 4 of the lowest paths, and a lower one may exist. Moves between sites and conformers are taken to be faster than the step. One calculator jumped between all these structures, which is the likely cause of any warning on its trajectory's energy.", "known_errors": ["Against 15 barriers of small molecules on Ru, Rh, Ir and NiAl, derived from measurements (three are those of functionals that match molecular beams, one of them RPBE), the mean absolute error was 0.41 eV (46% of the mean size) in rev-vdW-DF2, 0.50 (55%) in r²SCAN+rVV10, 0.35 (39%) in optB88-vdW and 0.16 (18%) in RPBE. On average rev-vdW-DF2 put the 7 from the gas 0.56 eV (77%) too low, the 5 splittings on the surface 0.29 eV (31%) too low and the 3 recombinations 0.28 eV (22%) too high. In rev-vdW-DF2, 29 differences between them of over 0.2 eV (0.87 on average) were 58% off, and 86% had the right sign. So rev-vdW-DF2 missed our pass mark (0.2 eV and 25%, with differences under 50% off and 85% right in sign). RPBE met it. Trends between faces are barely tested. No measured case had a halogen, a precursor or a large ligand, or was on Mo or a silicide.", "In all 26 whole reactions that were checked against tabulated enthalpies (of metal halides, carbonyls and RuO₄), all four methods put the way from the gaseous precursor to the film too far uphill, by a mean 1.6 to 1.9 eV a molecule (47% to 57% of the mean size). Their spread doesn't show this error, and how it's shared among the steps is unknown.", "A random 162 steps were searched again on PET-MAD alone, about three times as hard and from another seed. In rev-vdW-DF2 its top was over 0.1 eV lower (about 14% of a typical barrier) in 24, and that much higher in 11. Only 10 of the lower ones were converged saddles that lead to the products, and those were at most 0.5 eV lower.", "As a test of the program alone, VASP made r²SCAN+rVV10 single points on the same structures for 1099 steps of smaller fragments without spin. Its barriers differed from our DFT code's by a mean 0.004 eV (0.6% of their mean size), and by at most 0.03."], "outcome": "The top is a saddle that was converged on DFT's forces, with a negative curvature along its mode. DFT relaxations from its two sides gave the structures before and after it. Those could stop at 0.05 eV/Å, so either may be a shelf and no true minimum.", "top_above_the_reactants_eV": {"rev-vdW-DF2": 0.11, "r²SCAN+rVV10": 0.11, "optB88-vdW": 0.11, "RPBE": 0.04, "range": "0.07 eV, of values near zero (0.00 eV without RPBE)"}, "reaction_energy_eV": {"rev-vdW-DF2": -0.12, "r²SCAN+rVV10": -0.12, "optB88-vdW": -0.12, "RPBE": -0.2, "range": "0.08 eV, 57% of their mean size (0.00 eV without RPBE)", "signs": "agree"}, "rates": {"about": "By transition-state theory, at kT/h over the highest in free energy of the top and the two sides, with no tunnelling, diffusion or count of equivalent paths. Where two fragments meet, a constant is per site, and is to be multiplied by both coverages. The adsorbate's atoms vibrate harmonically on a rigid slab, with imaginary modes and those under 50 cm⁻¹ raised to that, which understates the entropy of what is loosely bound.", "°C": [200, 300, 400], "forward": {"rev-vdW-DF2_zero_point_change_to_the_top_eV": -0.02, "rev-vdW-DF2_prefactor_over_the_top_at_300_°C_per_s": "3.8e+12", "log10_rate_constant_per_s": {"rev-vdW-DF2": [11.6, 11.8, 11.9], "r²SCAN+rVV10": [11.5, 11.7, 11.9], "optB88-vdW": [11.6, 11.8, 11.9], "RPBE": [12.3, 12.4, 12.4], "range": [0.8, 0.7, 0.5], "range_without_RPBE": [0.1, 0.1, 0.0]}}, "backward": {"rev-vdW-DF2_zero_point_change_to_the_top_eV": 0.0, "rev-vdW-DF2_prefactor_over_the_top_at_300_°C_per_s": "2.8e+12", "log10_rate_constant_per_s": {"rev-vdW-DF2": [10.0, 10.4, 10.7], "r²SCAN+rVV10": [10.0, 10.4, 10.7], "optB88-vdW": [10.0, 10.4, 10.7], "RPBE": [9.9, 10.3, 10.6], "range": [0.1, 0.1, 0.1], "range_without_RPBE": [0.0, 0.0, 0.0]}}}, "in_rev-vdW-DF2": {"apart": {"RhO(cod)*": "Rh to 3 Rh; O to 2 Rh", "Rh(cod)*": "Rh to 3 Rh", "O*": "O to 3 Rh"}, "along_the_path": {"before": {"eV_against_the_top_on_the_structures_mesh": -0.07, "parting_Rh1–O22_Å": 2.05, "bonded": "Rh to 3 Rh; O to 3 Rh"}, "top": {"eV_against_the_top_on_the_structures_mesh": 0.0, "parting_Rh1–O22_Å": 2.25, "bonded": "Rh to 3 Rh; O to 3 Rh"}, "after": {"eV_against_the_top_on_the_structures_mesh": -0.17, "parting_Rh1–O22_Å": 2.92, "bonded": "Rh to 3 Rh; O to 3 Rh"}}, "at_the_top": {"bonds_to_the_slab_Å": {"Rh1–Rh(s)": [2.61, 2.65, 3.0], "O22–Rh(s)": [2.03, 2.03, 2.15]}, "own_bonds_Å": {"Rh1–C2": 2.15, "Rh1–C4": 2.17, "C2–C4": 1.41, "C4–C6": 1.52, "C6–C9": 1.54, "Rh1–C12": 2.13, "C9–C12": 1.51, "Rh1–C14": 2.15, "C12–C14": 1.42, "C14–C16": 1.52, "C2–C19": 1.51, "C16–C19": 1.54, "Rh1–O22": 2.25}, "bader_charge_e": -0.37, "bader_charges_e": {"Rh1": 0.41, "C2": -0.07, "C4": -0.09, "C6": 0.06, "C9": 0.05, "C12": -0.07, "C14": -0.09, "C16": 0.05, "C19": 0.05, "O22": -0.82}, "work_function_eV": {"clean": 5.42, "with_it": 4.59}, "d_band_centre_of_the_bonded_atoms_when_clean_eV": -1.77, "largest_move_of_a_slab_atom_Å": 0.09, "wavenumbers_cm-1": "52i 36 51 56 97 102 161 172 193 242 266 317 326 340 365 420 438 455 485 534 662 671 756 762 806 818 833 854 873 926 952 961 974 989 1052 1068 1138 1157 1166 1199 1211 1222 1280 1286 1317 1321 1344 1359 1408 1416 1434 1451 1460 1465 2879 2894 2895 2932 2948 2957 2961 2981 2990 2997 3001 3035", "structure_Å": "Rh1 0.00 0.00 2.22; C2 0.08 1.70 3.53; H3 0.67 2.46 2.99; C4 0.78 0.64 4.13; H5 1.87 0.62 3.98; C6 0.26 -0.20 5.28; H7 1.08 -0.43 5.97; H8 -0.47 0.38 5.87; C9 -0.37 -1.51 4.77; H10 -1.05 -1.94 5.53; H11 0.42 -2.25 4.61; C12 -1.11 -1.33 3.47; H13 -1.27 -2.25 2.90; C14 -1.93 -0.23 3.12; H15 -2.67 -0.43 2.33; C16 -2.30 0.94 4.02; H17 -2.35 0.60 5.07; H18 -3.32 1.28 3.76; C19 -1.33 2.13 3.87; H20 -1.33 2.76 4.77; H21 -1.68 2.77 3.04; O22 2.07 0.28 1.38; Rh(s) 0.87 1.13 -0.02; Rh(s) -1.78 1.07 0.05; Rh(s) -0.52 -1.30 0.01; Rh(s) 2.21 -1.28 0.09; Rh(s) 3.58 1.09 0.08"}}, "notes": ["Whatever has over nine atoms other than H is in a wider cell than the rest. Each energy is taken against its own cell's clean slab."], "run_times": ["a search for a fragment's poses with the learned potential PET-MAD (122 atoms): 718 s on 16 vCPUs (AMD EPYC).", "a search for a step's saddles with the learned potential PET-MAD (122 atoms): 1,256 s on 16 vCPUs (AMD EPYC).", "rev-vdW-DF2 search for a saddle and its ends in our DFT code, with the learned potential PET-MAD choosing the steps, 2 runs (122 atoms): 1,146 to 1,493 s each on 16 vCPUs (AMD EPYC).", "rev-vdW-DF2 relaxation of a slab in our DFT code (100 atoms): 59 s on 16 vCPUs (AMD EPYC).", "rev-vdW-DF2 single point on a slab in our DFT code, with a search for lower electronic states, 3 runs (100 to 122 atoms): 37 to 2,340 s each on 16 vCPUs (AMD EPYC, Intel Xeon).", "r²SCAN+rVV10 single point on a slab in our DFT code, with a search for lower electronic states, 2 runs (100 to 122 atoms): 352 to 610 s each on 16 vCPUs (AMD EPYC, Intel Xeon).", "optB88-vdW single point on a slab in our DFT code, with a search for lower electronic states, 2 runs (100 to 122 atoms): 75 to 289 s each on 16 vCPUs (AMD EPYC, Intel Xeon).", "RPBE single point on a slab in our DFT code, with a search for lower electronic states, 2 runs (100 to 122 atoms): 57 to 101 s each on 16 vCPUs (AMD EPYC).", "searches for saddles and their ends with a learned potential, and not DFT (122 atoms): 9 s on one shared H100.", "rev-vdW-DF2 force constants of an adsorbate by finite differences in our DFT code, 4 runs (122 atoms): 1,629 to 5,153 s each on 16 vCPUs (AMD EPYC, Intel Xeon)."]}